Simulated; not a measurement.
{"formula": "Y5Rh2Ge", "space_group": "I4/mcm", "property": "optical response and colour of a metal", "method": {"name": "r²SCAN", "program": "dft", "known_error": "In our tests on 21 metals, its reflectance near 633 nm missed the measured one by 4 percentage points in the median, but by 19 to 28 in copper, TiN and AuAl₂, and in an earlier test by 38 in VN."}, "notes": ["The spectrum is that of independent particles, without local fields or spin–orbit coupling. The free electrons' damping isn't calculated, but taken as 0.1 eV. The transitions between bands are smeared by 0.1 eV, and their lifetimes, which would smooth peaks and dips, are left out.", "A reflectance is a flat surface's at normal incidence, and the colour is that of its mirror reflection in daylight. They and ε are means over polarisations. The film is free-standing and has that mean ε, and the sunlight is AM1.5G. The sphere is far smaller than the wavelength, and a value for a range is a mean over photon energy.", "The lowest plasmon is taken as the first energy at which ε₁ rises through zero with an ε₂ under 2, or under 5 if that zero is sharp. The strongest peak of energy loss can lie far higher. Over 8 eV ε₁ often grazes zero, so the plasmon can be many eV wide, and another zero could have counted. Its energy hasn't been tested against measurement."], "structure": {"cell": {"a": 7.643, "c": 13.175}, "sites": [["Y", "4c", 0, 0, 0], ["Y", "16l", 0.1612, 0.6612, 0.1413], ["Rh", "8h", 0.3637, 0.8637, 0], ["Ge", "4a", 0, 0, 0.25]], "relaxed_in": "r²SCAN", "starting_structure": "a calculated one from the Alexandria database"}, "values": {"unscreened_plasma_energy_of_free_electrons_eV": 2.41, "least_unscreened_plasma_energy_over_polarisations_eV": 2.34, "polarisation_of_plasmon_and_onset": "none, as they are those of the mean ε", "lowest_plasmon_eV": 13.1, "interband_onset_eV": null, "reflectance_percent": {"450 nm": 49, "550 nm": 48, "633 nm": 52, "650 nm": 53}, "permittivity_at_633_nm": {"ε1": -0.43, "ε2": 18}, "interband_ε2": {"0.5 eV": 60, "0.75 eV": 43, "1 eV": 30, "1.25 eV": 26, "1.5 eV": 23, "2 eV": 17, "3 eV": 13, "5 eV": 7.0}, "plasmonic_quality_−ε1/ε2_at_633_nm": 0.02, "colour_CIELAB": {"L*": 76, "a*": 3, "b*": 0, "C*": 3}, "sunlight_absorbed_by_an_opaque_piece_percent": 45, "daylight_through_a_10_nm_film_percent": 28, "width_of_hyperbolic_range_eV": 0.0, "absorption_of_a_small_sphere_in_water_um2_per_um3": {"400 to 700 nm": 17, "700 to 1350 nm": 5.8}, "mean_interband_ε2_from_800_to_2500_nm": 34}, "ground_state": {"method": "r²SCAN", "program": "dft", "energy_above_hull_meV_per_atom": 58, "magnetic_order": "none"}, "notes_on_the_results": {"notes": ["The free electrons' plasma energy is 2.41 eV (2.3 across c and 2.5 along c). The mean ε₁ first rises through zero at 1.11 eV, but with an ε₂ of 28 that is too damped to count as a plasmon. The lowest zero that is sharp, or has little loss, is the plasmon at 13.10 eV.", "The mean ε₂ of the transitions between bands is already over 1 at 0.3 eV, the lowest energy that is looked at, so no onset is given. A clear window, in which it stays under 1 just above the plasmon, is looked for only where the plasmon lies under 5 eV.", "At 633 nm, depending on the polarisation, it reflects 51% across c and 54% along c, a contrast of 2 points by the unrounded values.", "The absorption of a small sphere of it in water has no strong, clear peak between 0.5 and 5 eV, but rises to 71 μm² per μm³ by 5 eV. The sphere's plasmon needs ε₁ near −3.5 and a small ε₂.", "From 2.45 eV to 3.05 eV, ε₁ is negative for one polarisation and positive for another, and that is the widest of several such stretches. But to count as hyperbolic it has to be larger in size than ε₂ in both, and no such range is 0.05 eV wide. Within that stretch it comes nearest at 2.68 eV, where ε is −2.4 + 14i across c and 4.3 + 15i along c."]}, "run_times": {"this_property": ["r²SCAN single point with independent-particle optics (16 atoms, 200 k-points, 100-point k-mesh for the optics, 282 bands, k·p interpolation between the k-points): 3.3 min on 4 vCPUs (Intel Xeon)."]}}